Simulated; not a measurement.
{"formula": "NiGa2O4", "space_group": "Imma", "property": "lattice thermal conductivity", "of": {"temperature_K": 300}, "method": {"name": "harmonic phonons by finite displacements in r²SCAN+U", "program": "Our DFT code for the forces and phonopy 4.13 for the interpolation, with our own scripts for the force constants and sums", "known_error": "In our tests of r²SCAN, 11 of 136 crystals with a measured structure had an imaginary mode, and in 7 crystals whose lowest mode was at 20i to 73i cm⁻¹, VASP's lay within 9 cm⁻¹ of it."}, "notes": ["Wavevectors q are in the reciprocal axes of the conventional cell.", "The remaining notes are on the crystal's structure and ground state.", "In our tests on oxides of divalent Mn or Ni, the gap in r²SCAN with a U was mostly too narrow, by up to 1.8 eV.", "r²SCAN+U can choose the wrong magnetic order, or give one to a crystal that really has none.", "With a U, an order of the d orbitals can distort a crystal far more than it really does."], "caution": "Some of these results are doubtful; see the notes after them.", "structure": {"cell": {"a": 5.865, "b": 6.04, "c": 8.178}, "sites": [["Ni", "4e", 0, 0.25, 0.6334], ["Ga", "4a", 0, 0, 0], ["Ga", "4c", 0.25, 0.25, 0.25], ["O", "8h", 0, 0.0306, 0.2413], ["O", "8i", 0.2259, 0.25, 0.0069]], "relaxed_in": "r²SCAN+U (U = 2.4 eV on Ni)", "starting_structure": "a calculated one from the Materials Project"}, "values": {"conductivity_W_per_m_K": null}, "ground_state": {"method": "r²SCAN+U", "program": "our DFT code", "energy_above_hull_meV_per_atom": 97, "magnetic_order": "antiferromagnetic"}, "notes_on_the_results": {"notes": ["No conductivity was calculated, since the Boltzmann equation needs every phonon to be real.", "There are imaginary modes at 1 of the 5 wavevectors that were calculated. The lowest calculated mode is 106i cm⁻¹ at the zone-boundary point q = (0, 0, 1). It has 51% of its kinetic energy on O and 43% on Ga. O moves furthest. So the crystal would distort at 0 K, unless zero-point motion prevents it. Heat can make such a structure stable, which harmonic phonons can't show.", "Its d or f orbitals are ordered, and how its modes split depends on which of their states the search found.", "The remaining notes are on the crystal's structure and ground state.", "The crystal's relaxation began in space group I4_1/amd with 14 atoms in the primitive cell, and didn't keep that symmetry.", "The crystal lies 97 meV per atom above another structure of this formula, one from OQMD in space group P4_122."]}, "run_times": {"this_property": ["Our DFT code, r²SCAN+U single point, 65 runs (spin-polarised): from 32 s (28 atoms, 64 k-points) to 7.7 min (56 atoms, 32 k-points) on 16 vCPUs (Intel Xeon), summing to 3.6 h.", "Our DFT code, PBEsol+U single point, 2 runs (28 atoms, 36 k-points, spin-polarised): 29 to 38 s each on 4 vCPUs (Intel Xeon).", "Our DFT code, PBEsol+U single point (28 atoms, 144 k-points, spin-polarised): 17 s on 16 vCPUs (Intel Xeon).", "Our DFT code, PBEsol+U search for the lowest filling of the orbitals (28 atoms, 8 k-points, spin-polarised, light settings): 77 s on 4 vCPUs (Intel Xeon).", "Our DFT code, PBEsol+U relaxation (28 atoms, 36 k-points, spin-polarised, 6 steps): 19 s on 16 vCPUs (Intel Xeon).", "Our DFT code, PBEsol+U single point with band energies, 3 runs (28 atoms, 144 k-points, spin-polarised): from 18 s (bands at 7 k-points) to 27 s (bands at 15 k-points) on 16 vCPUs (Intel Xeon), summing to 68 s.", "Our DFT code, PBEsol+U DFPT permittivity and Born charges with their ground state (28 atoms, 72 k-points, 288-point k-mesh for the field's response in a reduced basis, spin-polarised): 16 min on 16 vCPUs (Intel Xeon).", "phonopy, phonon spectrum and thermal properties from given force constants (14 atoms): 5 s on 4 vCPUs (AMD EPYC).", "phonopy, phonon density of states from given force constants (14 atoms): 3 s on 4 vCPUs (AMD EPYC).", "Together these used 63 vCPU-hours."]}}